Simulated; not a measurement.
{"series": "Core levels after adsorption of MoO2Cl2 on fluorinated crystalline oxides", "what_changes": "the oxide", "about": "These values are gathered from the members' own records, and the series may have further members that aren't given here. A pair of members is compared in the methods that have both. The methods disagree on it if two put it in opposite orders, each by more than any stated margin, and it's otherwise too close to tell if one is within that margin. Signs are counted likewise. A percentage is null where the mean size is within the margin. Agreement between methods doesn't show that they're right.", "quantities": [{"quantity": "Mo 3d5/2 binding energy from the clean face's vacuum level, in eV", "methods_and_checks": ["Plane-wave PAW DFT in VASP 6.6.1, as the difference of total energies with and without a core hole, corrected on a surface for the hole's periodic images. Each functional takes the same structure, which r²SCAN+rVV10 in our DFT code relaxed, mostly from a learned potential's proposal. Each element's binding energies are tied to one measured line, so the functionals' agreement on their size shows little, and it's their changes between members that test them. The runs have a frozen core, and on our test molecules r²SCAN's 2p shifts of Al, Si, P and S were on average 6 to 7% larger than all-electron PySCF's, by up to 0.6 eV, and some metals' were off by as large a share or more. A small shift whose initial- and final-state parts nearly cancel can be off by a larger one. A member with unlike atoms of an element gives the sort that its note names. Unless the quantity names an element, that atom can be of another element from one member to the next, as the one that binds comes first. Outside metals each face has its own zero, its vacuum level, so a change of binding energy between faces includes that of their potentials, and spectra wouldn't show it as it stands. Members can differ in their site and coverage, and their own records have the known errors."], "members": [{"member": "fluorinated wurtzite ZnO(10-10), with 11.9 F per nm²", "note": "3d5/2 of Mo in MoO2Cl2, bonded to 2 O and 2 Cl, and to O and F of the surface; its own record has a doubt; its sort is unchecked against measurements. Its energy was slow to settle, probably as electrons drifted into a level that the hole pulls down, so every functional's value may include some or all of that transfer.", "HSE06": 240.21, "PBEsol": 238.49}, {"member": "fluorinated monoclinic HfO₂(-111), with 18.3 F per nm²", "note": "3d5/2 of Mo in MoO2Cl2, bonded to 2 O and 2 Cl, and to F of the surface; its own record has a doubt; its sort is unchecked against measurements. Its energy was slow to settle, probably as electrons drifted into a level that the hole pulls down, so every functional's value may include some or all of that transfer.", "HSE06": 240.6, "PBEsol": 239.24}]}, {"quantity": "shift from free MoO2Cl2's Mo bonded to 2 O and 2 Cl, in eV", "methods_and_checks": ["Plane-wave PAW DFT in VASP 6.6.1, as the difference of total energies with and without a core hole, corrected on a surface for the hole's periodic images. Each functional takes the same structure, which r²SCAN+rVV10 in our DFT code relaxed, mostly from a learned potential's proposal. Each element's binding energies are tied to one measured line, so the functionals' agreement on their size shows little, and it's their changes between members that test them. The runs have a frozen core, and on our test molecules r²SCAN's 2p shifts of Al, Si, P and S were on average 6 to 7% larger than all-electron PySCF's, by up to 0.6 eV, and some metals' were off by as large a share or more. A small shift whose initial- and final-state parts nearly cancel can be off by a larger one. A member with unlike atoms of an element gives the sort that its note names. Unless the quantity names an element, that atom can be of another element from one member to the next, as the one that binds comes first. Outside metals each face has its own zero, its vacuum level, so a change of binding energy between faces includes that of their potentials, and spectra wouldn't show it as it stands. Members can differ in their site and coverage, and their own records have the known errors."], "members": [{"member": "fluorinated wurtzite ZnO(10-10), with 11.9 F per nm²", "note": "3d5/2 of Mo in MoO2Cl2, bonded to 2 O and 2 Cl, and to O and F of the surface; counted from free MoO2Cl2's Mo bonded to 2 O and 2 Cl; its own record has a doubt; its sort is unchecked against measurements. Its energy was slow to settle, probably as electrons drifted into a level that the hole pulls down, so every functional's value may include some or all of that transfer.", "HSE06": -0.06, "PBEsol": -0.65}, {"member": "fluorinated monoclinic HfO₂(-111), with 18.3 F per nm²", "note": "3d5/2 of Mo in MoO2Cl2, bonded to 2 O and 2 Cl, and to F of the surface; counted from free MoO2Cl2's Mo bonded to 2 O and 2 Cl; its own record has a doubt; its sort is unchecked against measurements. Its energy was slow to settle, probably as electrons drifted into a level that the hole pulls down, so every functional's value may include some or all of that transfer.", "HSE06": 0.32, "PBEsol": 0.09}]}, {"quantity": "Cl 2p3/2 binding energy from the clean face's vacuum level, in eV", "methods_and_checks": ["Plane-wave PAW DFT in VASP 6.6.1, as the difference of total energies with and without a core hole, corrected on a surface for the hole's periodic images. Each functional takes the same structure, which r²SCAN+rVV10 in our DFT code relaxed, mostly from a learned potential's proposal. Each element's binding energies are tied to one measured line, so the functionals' agreement on their size shows little, and it's their changes between members that test them. The runs have a frozen core, and on our test molecules r²SCAN's 2p shifts of Al, Si, P and S were on average 6 to 7% larger than all-electron PySCF's, by up to 0.6 eV, and some metals' were off by as large a share or more. A small shift whose initial- and final-state parts nearly cancel can be off by a larger one. A member with unlike atoms of an element gives the sort that its note names. Unless the quantity names an element, that atom can be of another element from one member to the next, as the one that binds comes first. Outside metals each face has its own zero, its vacuum level, so a change of binding energy between faces includes that of their potentials, and spectra wouldn't show it as it stands. Members can differ in their site and coverage, and their own records have the known errors."], "members": [{"member": "fluorinated wurtzite ZnO(10-10), with 11.9 F per nm²", "note": "2p3/2 of Cl in MoO2Cl2, bonded to Mo, and to 2 Zn of the surface; its own record has a doubt; its sort is unchecked against measurements", "r²SCAN": 205.15, "HSE06": 205.3, "PBEsol": 205.05}, {"member": "fluorinated monoclinic HfO₂(-111), with 18.3 F per nm²", "note": "2p3/2 of Cl in MoO2Cl2, bonded to Mo; its sort is unchecked against measurements", "r²SCAN": 206.11, "HSE06": 206.2, "PBEsol": 206.06}], "agreement": {"margin": 0.1, "all methods": {"on_each_member's_sign": {"agree": 2, "disagree": 0}, "on_each_pair's_order": {"agree": 1, "disagree": 0}}, "HSE06 against r²SCAN": {"on_each_member's_sign": {"agree": 2, "disagree": 0}, "on_each_pair's_order": {"agree": 1, "disagree": 0}, "mean_difference": 0.12, "mean_absolute_difference_as_percent_of_the_mean_size": 0.1, "mean_absolute_difference_in_changes_between_members_as_percent_of_their_mean_size": 6.3}, "PBEsol against r²SCAN": {"on_each_member's_sign": {"agree": 2, "disagree": 0}, "on_each_pair's_order": {"agree": 1, "disagree": 0}, "mean_difference": -0.075, "mean_absolute_difference_as_percent_of_the_mean_size": 0.0, "mean_absolute_difference_in_changes_between_members_as_percent_of_their_mean_size": 5.2}}}, {"quantity": "shift from free MoO2Cl2's Cl bonded to Mo, in eV", "methods_and_checks": ["Plane-wave PAW DFT in VASP 6.6.1, as the difference of total energies with and without a core hole, corrected on a surface for the hole's periodic images. Each functional takes the same structure, which r²SCAN+rVV10 in our DFT code relaxed, mostly from a learned potential's proposal. Each element's binding energies are tied to one measured line, so the functionals' agreement on their size shows little, and it's their changes between members that test them. The runs have a frozen core, and on our test molecules r²SCAN's 2p shifts of Al, Si, P and S were on average 6 to 7% larger than all-electron PySCF's, by up to 0.6 eV, and some metals' were off by as large a share or more. A small shift whose initial- and final-state parts nearly cancel can be off by a larger one. A member with unlike atoms of an element gives the sort that its note names. Unless the quantity names an element, that atom can be of another element from one member to the next, as the one that binds comes first. Outside metals each face has its own zero, its vacuum level, so a change of binding energy between faces includes that of their potentials, and spectra wouldn't show it as it stands. Members can differ in their site and coverage, and their own records have the known errors."], "members": [{"member": "fluorinated wurtzite ZnO(10-10), with 11.9 F per nm²", "note": "2p3/2 of Cl in MoO2Cl2, bonded to Mo, and to 2 Zn of the surface; counted from free MoO2Cl2's Cl bonded to Mo; its own record has a doubt; its sort is unchecked against measurements", "r²SCAN": -1.39, "HSE06": -1.29, "PBEsol": -1.52}, {"member": "fluorinated monoclinic HfO₂(-111), with 18.3 F per nm²", "note": "2p3/2 of Cl in MoO2Cl2, bonded to Mo; counted from free MoO2Cl2's Cl bonded to Mo; its sort is unchecked against measurements", "r²SCAN": -0.44, "HSE06": -0.39, "PBEsol": -0.51}], "agreement": {"margin": 0.1, "all methods": {"on_each_member's_sign": {"agree": 2, "disagree": 0}, "on_each_pair's_order": {"agree": 1, "disagree": 0}}, "HSE06 against r²SCAN": {"on_each_member's_sign": {"agree": 2, "disagree": 0}, "on_each_pair's_order": {"agree": 1, "disagree": 0}, "mean_difference": 0.075, "mean_absolute_difference_as_percent_of_the_mean_size": 8.2, "mean_absolute_difference_in_changes_between_members_as_percent_of_their_mean_size": 5.3}, "PBEsol against r²SCAN": {"on_each_member's_sign": {"agree": 2, "disagree": 0}, "on_each_pair's_order": {"agree": 1, "disagree": 0}, "mean_difference": -0.1, "mean_absolute_difference_as_percent_of_the_mean_size": 10.9, "mean_absolute_difference_in_changes_between_members_as_percent_of_their_mean_size": 6.3}}}, {"quantity": "O 1s binding energy from the clean face's vacuum level, in eV", "methods_and_checks": ["Plane-wave PAW DFT in VASP 6.6.1, as the difference of total energies with and without a core hole, corrected on a surface for the hole's periodic images. Each functional takes the same structure, which r²SCAN+rVV10 in our DFT code relaxed, mostly from a learned potential's proposal. Each element's binding energies are tied to one measured line, so the functionals' agreement on their size shows little, and it's their changes between members that test them. The runs have a frozen core, and on our test molecules r²SCAN's 2p shifts of Al, Si, P and S were on average 6 to 7% larger than all-electron PySCF's, by up to 0.6 eV, and some metals' were off by as large a share or more. A small shift whose initial- and final-state parts nearly cancel can be off by a larger one. A member with unlike atoms of an element gives the sort that its note names. Unless the quantity names an element, that atom can be of another element from one member to the next, as the one that binds comes first. Outside metals each face has its own zero, its vacuum level, so a change of binding energy between faces includes that of their potentials, and spectra wouldn't show it as it stands. Members can differ in their site and coverage, and their own records have the known errors."], "members": [{"member": "fluorinated wurtzite ZnO(10-10), with 11.9 F per nm²", "note": "1s of O in MoO2Cl2, bonded to Mo, and to Zn of the surface; its own record has a doubt; its sort is unchecked against measurements", "r²SCAN": 537.56, "HSE06": 537.77, "PBEsol": 537.47}, {"member": "fluorinated monoclinic HfO₂(-111), with 18.3 F per nm²", "note": "1s of O in MoO2Cl2, bonded to Mo, and to Hf of the surface; its sort is unchecked against measurements", "r²SCAN": 538.19, "HSE06": 538.23, "PBEsol": 538.19}], "agreement": {"margin": 0.1, "all methods": {"on_each_member's_sign": {"agree": 2, "disagree": 0}, "on_each_pair's_order": {"agree": 1, "disagree": 0}}, "HSE06 against r²SCAN": {"on_each_member's_sign": {"agree": 2, "disagree": 0}, "on_each_pair's_order": {"agree": 1, "disagree": 0}, "mean_difference": 0.125, "mean_absolute_difference_as_percent_of_the_mean_size": 0.0, "mean_absolute_difference_in_changes_between_members_as_percent_of_their_mean_size": 27.0}, "PBEsol against r²SCAN": {"on_each_member's_sign": {"agree": 2, "disagree": 0}, "on_each_pair's_order": {"agree": 1, "disagree": 0}, "mean_difference": -0.045, "mean_absolute_difference_as_percent_of_the_mean_size": 0.0, "mean_absolute_difference_in_changes_between_members_as_percent_of_their_mean_size": 14.3}}}, {"quantity": "shift from free MoO2Cl2's O bonded to Mo, in eV", "methods_and_checks": ["Plane-wave PAW DFT in VASP 6.6.1, as the difference of total energies with and without a core hole, corrected on a surface for the hole's periodic images. Each functional takes the same structure, which r²SCAN+rVV10 in our DFT code relaxed, mostly from a learned potential's proposal. Each element's binding energies are tied to one measured line, so the functionals' agreement on their size shows little, and it's their changes between members that test them. The runs have a frozen core, and on our test molecules r²SCAN's 2p shifts of Al, Si, P and S were on average 6 to 7% larger than all-electron PySCF's, by up to 0.6 eV, and some metals' were off by as large a share or more. A small shift whose initial- and final-state parts nearly cancel can be off by a larger one. A member with unlike atoms of an element gives the sort that its note names. Unless the quantity names an element, that atom can be of another element from one member to the next, as the one that binds comes first. Outside metals each face has its own zero, its vacuum level, so a change of binding energy between faces includes that of their potentials, and spectra wouldn't show it as it stands. Members can differ in their site and coverage, and their own records have the known errors."], "members": [{"member": "fluorinated wurtzite ZnO(10-10), with 11.9 F per nm²", "note": "1s of O in MoO2Cl2, bonded to Mo, and to Zn of the surface; counted from free MoO2Cl2's O bonded to Mo; its own record has a doubt; its sort is unchecked against measurements", "r²SCAN": -0.84, "HSE06": -0.68, "PBEsol": -1.0}, {"member": "fluorinated monoclinic HfO₂(-111), with 18.3 F per nm²", "note": "1s of O in MoO2Cl2, bonded to Mo, and to Hf of the surface; counted from free MoO2Cl2's O bonded to Mo; its sort is unchecked against measurements", "r²SCAN": -0.2, "PBEsol": -0.27}]}, {"quantity": "shift from the substrate's own line, of a surface atom that the species has changed, in eV", "methods_and_checks": ["Plane-wave PAW DFT in VASP 6.6.1, as the difference of total energies with and without a core hole, corrected on a surface for the hole's periodic images. Each functional takes the same structure, which r²SCAN+rVV10 in our DFT code relaxed, mostly from a learned potential's proposal. Each element's binding energies are tied to one measured line, so the functionals' agreement on their size shows little, and it's their changes between members that test them. The runs have a frozen core, and on our test molecules r²SCAN's 2p shifts of Al, Si, P and S were on average 6 to 7% larger than all-electron PySCF's, by up to 0.6 eV, and some metals' were off by as large a share or more. A small shift whose initial- and final-state parts nearly cancel can be off by a larger one. A member with unlike atoms of an element gives the sort that its note names. Unless the quantity names an element, that atom can be of another element from one member to the next, as the one that binds comes first. Outside metals each face has its own zero, its vacuum level, so a change of binding energy between faces includes that of their potentials, and spectra wouldn't show it as it stands. Members can differ in their site and coverage, and their own records have the known errors."], "members": [{"member": "fluorinated wurtzite ZnO(10-10), with 11.9 F per nm²", "note": "2p3/2 of surface Zn bonded to 3 F and O, and to Cl of the species; its own record has a doubt; its sort is unchecked against measurements", "r²SCAN": 0.37, "HSE06": 0.37, "PBEsol": 0.28}, {"member": "fluorinated monoclinic HfO₂(-111), with 18.3 F per nm²", "note": "4f7/2 of surface Hf bonded to 3 O and 4 F, and to O of the species; its sort is unchecked against measurements", "r²SCAN": 0.92, "HSE06": 0.95, "PBEsol": 0.86}], "agreement": {"margin": 0.1, "all methods": {"on_each_member's_sign": {"agree": 2, "disagree": 0}, "on_each_pair's_order": {"agree": 1, "disagree": 0}}, "HSE06 against r²SCAN": {"on_each_member's_sign": {"agree": 2, "disagree": 0}, "on_each_pair's_order": {"agree": 1, "disagree": 0}, "mean_difference": 0.015, "mean_absolute_difference_as_percent_of_the_mean_size": 2.3, "mean_absolute_difference_in_changes_between_members_as_percent_of_their_mean_size": 5.5}, "PBEsol against r²SCAN": {"on_each_member's_sign": {"agree": 2, "disagree": 0}, "on_each_pair's_order": {"agree": 1, "disagree": 0}, "mean_difference": -0.075, "mean_absolute_difference_as_percent_of_the_mean_size": 11.6, "mean_absolute_difference_in_changes_between_members_as_percent_of_their_mean_size": 5.5}}}]}